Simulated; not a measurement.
{"title": "The residual resistivity of TiSi2 (C54) with Co on sites of Ti, 11.9 for each 100 of all its sites, which is 36% of its Ti sites", "composition, at.%": {"Ti": 21.4, "Si": 66.7, "Co": 11.9}, "the perfect crystal": "TiSi2 (C54), Fddd (70)", "series": ["The residual resistivity of TiSi2 (C54) with Co on sites of Ti", "The residual resistivity of TiSi2 (C54) with defects, about 12 for each 100 of all the crystal's sites", "The residual resistivity of silicides with Co on sites of the other element, about 12 for each 100 of all the crystal's sites"], "method": "The Kubo–Greenwood formula, summed by our own script on the levels and velocities of plane-wave PAW DFT in VASP 6.6.1, in r²SCAN, PBEsol and LDA, all on structures that PBEsol relaxed at 400 eV on 2×2×2 k-points. Each method has one self-consistent run on each cell, on 8 other inequivalent k-points, at 400 eV, with a Gaussian smearing of 0.1 eV and the PBE PAW datasets Si, Ti_pv and Co. These cells have no spin, since PBEsol, begun with parallel moments, had kept none over 0.15 μB by the end of its relaxation, though its iterations can lose weak ones. A periodic cell conducts perfectly by itself, so each one's conductivity, as a mean over directions, was summed with an added scattering rate η of 0.1 to 0.5 eV (a Lorentzian's half width), and fitted to 1/(ρ + aη) + cη. The result is the cells' mean ρ, and the extrapolation is our own. The atoms are at rest, so it leaves out phonons, as well as grain boundaries, surfaces, spin–orbit coupling and localisation beyond the cell.", "structures found by": "Three supercells of different shapes each had 70 Ti and 140 Si sites. In each, 25 random Ti atoms were replaced by Co. Each cell was shaken and relaxed on the learned potential PET-MAD, and PBEsol then relaxed its atoms and its cell. The disorder is frozen in, and wasn't annealed. We didn't calculate whether the crystal would hold so much, or would hold it in this form, so a real film may instead have other defects, clusters or a second phase.", "our tests": "We compared about 680 of our results with about 3 defects for each 100 sites, in PBEsol, with the dilute limit by another method and program, which they needn't match exactly. In hosts with ample carriers, about 530 defects with no spin gave a median of 0.99 times that limit, with four fifths between 0.78 and 1.22 times, and all between 0.3 and 2.5. Another 70 weak scatterers, whose limit is under 5 µΩ·cm, gave 0.8 to 2.3 times, and 34 that were run with spin 0.2 to 1.9. In semimetals and other hosts with few carriers, 46 gave 0.1 to 3.3 times. That leaves out the cases that we call unresolved and ten whose guests lay in another place, and no larger amount was compared. The functionals share these errors, so their spread is no bound on them.", "lab check": "This method narrowly passed its lab check on crystals. r²SCAN (or PBEsol, for three with moments) was off by a factor of 1.32 on average, where our limit for passing is 1.35, against the measured residual resistivities of 21 crystals with 2 to 26% of vacancies or solutes. It gave 0.6 to 1.3 times the measured value, but 3.5 times for one nitride whose perfect crystal is unstable. It put in the right order all ten pairs that differ only in amount, and whose measured values differ by over 20%. None had interstitials or exchanged atoms, and none was of NiAl, TiN, Ru, Mo, Rh or Ir.", "results": {"r²SCAN": {"the residual resistivity, in µΩ·cm": 227, "the same from each cell alone, µΩ·cm": [236, 214, 229], "the same from η of 0.2 to 0.6 eV, µΩ·cm": 224, "the same for the perfect crystal, which should give zero, µΩ·cm": 1.1, "states at the Fermi level, per eV and atom": 0.36, "the perfect crystal's states there": 0.36}, "PBEsol": {"the residual resistivity, in µΩ·cm": 222, "the same from each cell alone, µΩ·cm": [233, 208, 225], "the same from η of 0.2 to 0.6 eV, µΩ·cm": 219, "the same for the perfect crystal, which should give zero, µΩ·cm": 1.4, "states at the Fermi level, per eV and atom": 0.4, "the perfect crystal's states there": 0.39}, "LDA": {"the residual resistivity, in µΩ·cm": 222, "the same from each cell alone, µΩ·cm": [233, 207, 225], "the same from η of 0.2 to 0.6 eV, µΩ·cm": 219, "the same for the perfect crystal, which should give zero, µΩ·cm": 1.4, "states at the Fermi level, per eV and atom": 0.4, "the perfect crystal's states there": 0.4}}, "the methods' range, as % of their mean": 2, "the resistivity over the number of defects for each 100 of all the sites, µΩ·cm": {"r²SCAN": 19, "PBEsol": 19, "LDA": 19}, "each element's rough share of the states at the Fermi level within the atoms' spheres, in r²SCAN, %": {"Ti": 45, "Si": 18, "Co": 37}, "the relaxed cells, in PBEsol": {"density, g/cm³": 4.59, "the perfect crystal's density, g/cm³": 4.18, "swelling over the perfect crystal with as many sites, % by volume (unsure by 0.5 points or more)": -5.5, "the largest principal strain of any cell against the perfect crystal, at equal volumes, % (unsure by up to 2 points)": 2.2, "rms move of the atoms from their sites, Å": 0.18, "shortest and typical distance from an atom of the first element to the nearest of the second, Å": {"Co–Co": [2.88, 3.41], "Co–Ti": [2.83, 2.99], "Co–Si": [2.26, 2.35], "Ti–Ti": [2.97, 3.09], "Ti–Si": [2.44, 2.51], "Si–Si": [2.36, 2.48]}}, "the first cell": {"vectors, Å": [[-4.51, -11.932, 4.197], [4.59, 4.027, 12.824], [-11.507, 8.074, 4.281]], "atoms, Å": [["Si", -14.83, -3.04, 10.61], ["Si", -3.49, -8.46, 6.34], ["Si", -13.66, -2.52, 12.78], ["Si", -2.37, -5.32, 8.46], ["Si", -3.41, -3.25, 6.39], ["Si", -3.39, -0.54, 6.4], ["Si", -2.3, -2.62, 8.47], ["Si", -2.18, 2.81, 8.65], ["Si", -0.93, 0.89, 6.27], ["Si", -1.21, 3.82, 6.68], ["Si", 0.13, 1.35, 8.54], ["Si", -4.62, -5.3, 12.71], ["Si", -3.38, -7.77, 10.92], ["Si", -3.49, -4.73, 10.59], ["Si", -2.27, -6.7, 12.82], ["Si", -2.3, -1.24, 12.74], ["Si", -1.16, -3.29, 10.56], ["Si", -1.09, -0.66, 10.7], ["Si", 0.02, -2.68, 12.62], ["Si", -0.01, 2.75, 12.91], ["Si", 1.11, 0.56, 10.83], ["Si", 1.16, 3.2, 10.77], ["Si", 2.24, 1.29, 12.9], ["Si", -2.18, -5.26, 16.96], ["Si", -1.07, -7.29, 14.9], ["Si", -1.06, -4.63, 14.86], ["Si", -4.49, -10.67, 4.17], ["Si", -4.48, -5.29, 4.15], ["Si", 1.19, -3.27, 14.83], ["Si", 1.17, -0.64, 14.77], ["Si", -2.32, -6.61, 4.24], ["Si", -2.27, -1.19, 4.3], ["Si", -1.05, -3.24, 2.1], ["Si", -1.03, -0.63, 2.22], ["Si", -11.43, 5.51, 8.52], ["Si", -4.41, -9.46, 8.56], ["Si", -5.68, 0.94, 6.47], ["Si", -5.46, 3.66, 6.51], ["Si", -4.54, 1.47, 8.57], ["Si", -4.72, 6.53, 8.37], ["Si", -7.82, -7.16, 10.19], ["Si", -8.05, -4.65, 10.52], ["Si", -2.33, 5.34, 8.53], ["Si", -6.95, -1.27, 12.7], ["Si", -5.77, -3.23, 10.61], ["Si", -5.75, -0.64, 10.64], ["Si", -4.59, -2.7, 12.71], ["Si", -4.62, 2.78, 12.86], ["Si", -3.43, 0.76, 10.68], ["Si", -3.47, 3.36, 10.72], ["Si", -2.33, 1.36, 12.86], ["Si", -2.24, 6.71, 12.84], ["Si", -1.16, 4.77, 10.71], ["Si", -5.66, -4.6, 14.88], ["Si", -0.03, 5.34, 12.9], ["Si", -4.55, -1.28, 16.93], ["Si", -3.4, -3.22, 14.85], ["Si", -3.34, -0.6, 14.9], ["Si", -2.16, -2.59, 16.93], ["Si", -6.84, -1.16, 4.35], ["Si", -1.14, 0.79, 15.01], ["Si", -1.12, 3.3, 15.03], ["Si", -4.66, -2.63, 4.37], ["Si", -4.64, 2.78, 4.21], ["Si", -3.42, 0.77, 2.18], ["Si", -8.02, -8.57, 6.12], ["Si", -2.32, 1.65, 4.21], ["Si", -6.81, -5.26, 8.4], ["Si", -5.62, -7.18, 6.26], ["Si", -5.66, -4.68, 6.27], ["Si", -4.77, -6.78, 8.84], ["Si", -4.6, -1.17, 8.48], ["Si", -7.81, 5.06, 6.38], ["Si", -12.66, -4.12, 10.59], ["Si", -6.86, 5.53, 8.66], ["Si", -11.53, -1.29, 12.72], ["Si", -10.37, -3.53, 10.68], ["Si", -10.39, -0.65, 10.62], ["Si", -9.28, -2.65, 12.76], ["Si", -9.23, 2.87, 12.78], ["Si", -8.13, 0.78, 10.73], ["Si", -8.06, 3.36, 10.69], ["Si", -6.92, 1.4, 12.84], ["Si", -6.88, 6.68, 12.9], ["Si", -5.76, 4.77, 10.79], ["Si", -5.79, 7.3, 10.65], ["Si", -4.62, 5.37, 12.89], ["Si", -9.12, -1.19, 17.04], ["Si", -8.02, -3.17, 14.85], ["Si", -8.05, -0.51, 14.83], ["Si", -6.84, -2.54, 16.92], ["Si", -6.91, 2.93, 17.09], ["Si", -5.77, 0.79, 14.96], ["Si", -5.74, 3.44, 14.98], ["Si", -4.65, 1.47, 17.08], ["Si", -9.03, 2.77, 4.31], ["Si", -3.38, 4.77, 15.0], ["Si", -3.4, 7.35, 14.94], ["Si", -6.85, 1.46, 4.32], ["Si", -11.39, -5.14, 8.41], ["Si", -5.63, -3.24, 18.97], ["Si", -10.28, -4.58, 6.23], ["Si", -9.11, -6.59, 8.18], ["Si", -9.19, -1.13, 8.49], ["Si", -7.88, -3.22, 6.22], ["Si", -7.98, -0.51, 6.43], ["Si", -6.82, -2.58, 8.43], ["Si", -6.85, 2.9, 8.52], ["Si", -12.71, 0.84, 10.68], ["Si", -1.17, -4.62, 6.32], ["Si", -11.5, 1.35, 12.77], ["Si", 0.06, -1.21, 8.53], ["Si", -10.32, 4.83, 10.64], ["Si", -10.31, 7.43, 10.7], ["Si", -9.22, 5.41, 12.84], ["Si", 2.3, 2.57, 8.61], ["Si", -7.99, 8.64, 10.79], ["Si", -12.54, -0.71, 14.91], ["Si", -6.88, 9.26, 12.91], ["Si", 0.05, -5.31, 12.74], ["Si", -10.25, 0.79, 14.86], ["Si", -10.37, 3.4, 14.92], ["Si", -9.15, 1.37, 17.05], ["Si", -9.17, 6.32, 16.82], ["Si", -8.24, 4.75, 15.06], ["Si", -7.76, 7.37, 15.16], ["Si", -6.67, 5.73, 17.02], ["Si", -6.87, 10.77, 17.17], ["Si", -5.69, 8.7, 15.07], ["Si", -10.24, -0.65, 19.18], ["Si", -9.11, 5.42, 4.3], ["Si", -13.82, -1.11, 8.49], ["Si", -7.97, 0.81, 19.16], ["Si", -12.66, -0.62, 6.37], ["Si", -11.57, -2.57, 8.62], ["Si", -11.49, 2.86, 8.48], ["Si", -10.34, 0.86, 6.38], ["Si", -10.24, 3.47, 6.42], ["Si", -9.15, 1.46, 8.5], ["Si", -9.0, 6.9, 8.63], ["Ti", -1.16, -6.05, 10.63], ["Ti", -2.35, -7.98, 8.61], ["Ti", -1.13, 2.04, 10.75], ["Ti", -2.2, 0.14, 8.49], ["Ti", -3.39, -5.92, 14.91], ["Ti", -1.06, -1.97, 14.79], ["Ti", -2.28, -4.0, 12.71], ["Ti", -3.39, -1.95, 2.22], ["Ti", -5.63, -9.84, 6.27], ["Ti", 2.31, 4.02, 12.89], ["Ti", -1.09, -1.9, 6.38], ["Ti", -2.31, -3.89, 4.21], ["Ti", -3.48, 6.07, 10.68], ["Ti", -5.71, -1.85, 14.81], ["Ti", -6.95, -3.96, 12.74], ["Ti", -3.43, 2.08, 15.01], ["Ti", -4.62, 0.05, 12.81], ["Ti", -2.3, 4.05, 12.88], ["Ti", -7.94, -5.88, 6.15], ["Ti", -3.28, 2.22, 6.43], ["Ti", -4.58, 0.15, 4.32], ["Ti", -3.43, -1.94, 10.6], ["Ti", -4.6, -3.97, 8.46], ["Ti", -10.28, -1.9, 14.94], ["Ti", -8.03, 2.15, 14.96], ["Ti", -6.96, 4.08, 12.91], ["Ti", -7.91, -1.97, 19.11], ["Ti", -4.59, 8.02, 12.82], ["Ti", -10.32, -1.89, 6.39], ["Ti", -4.56, 4.15, 17.1], ["Ti", -6.83, 4.08, 4.23], ["Ti", -8.12, -1.99, 10.58], ["Ti", -9.14, -3.83, 8.38], ["Ti", -5.79, 2.05, 10.72], ["Ti", -6.88, 0.19, 8.56], ["Ti", -0.01, -4.0, 8.44], ["Ti", -8.05, 9.99, 15.07], ["Ti", -9.15, 8.01, 12.98], ["Ti", -10.28, 2.06, 19.17], ["Ti", -11.43, 0.07, 17.05], ["Ti", -12.63, 2.14, 6.3], ["Ti", -10.16, 6.23, 6.46], ["Ti", -10.38, 2.11, 10.63], ["Ti", -11.52, 0.19, 8.5], ["Ti", -9.08, 4.23, 8.5], ["Co", 0.08, 3.97, 8.89], ["Co", -0.19, 0.2, 12.93], ["Co", -3.37, -5.93, 6.34], ["Co", -4.6, -7.94, 4.05], ["Co", 1.48, 1.78, 6.48], ["Co", 0.27, -0.05, 4.23], ["Co", -4.71, 4.07, 8.86], ["Co", -1.18, 6.11, 14.95], ["Co", -4.47, -3.86, 16.88], ["Co", -5.73, -1.74, 6.42], ["Co", -6.71, -4.12, 4.17], ["Co", -5.97, -5.7, 10.69], ["Co", -7.05, -7.83, 8.03], ["Co", -11.46, -3.75, 12.96], ["Co", -9.34, -0.06, 12.67], ["Co", -5.47, 6.13, 14.96], ["Co", -6.87, 0.09, 17.06], ["Co", -8.02, 2.16, 6.51], ["Co", -10.02, -5.97, 10.15], ["Co", 0.95, -2.07, 10.51], ["Co", -9.24, 3.89, 17.12], ["Co", -6.61, 8.29, 17.32], ["Co", -12.83, -1.56, 10.54], ["Co", -13.64, -4.03, 8.25], ["Co", -8.13, 6.07, 10.73]]}, "run_times": ["relaxations with the learned potential PET-MAD, and not DFT, 4 runs (210 atoms): 32 to 78 s each on 4 vCPUs (AMD EPYC, Intel Xeon).", "PBEsol test for moments, in VASP, 3 runs (210 atoms): 2,124 to 2,666 s each on 32 vCPUs (AMD EPYC, Intel Xeon).", "PBEsol relaxation, in VASP, 10 runs (210 atoms): 601 to 8,018 s each on 32 vCPUs (AMD EPYC, Intel Xeon).", "r²SCAN single point with optical matrix elements, in VASP, 6 runs (210 atoms): 2,737 to 9,503 s each on 32 vCPUs (AMD EPYC).", "PBEsol single point with optical matrix elements, in VASP, 6 runs (210 atoms): 1,251 to 5,244 s each on 32 vCPUs (AMD EPYC).", "LDA single point with optical matrix elements, in VASP, 6 runs (210 atoms): 875 to 5,051 s each on 32 vCPUs (AMD EPYC, Intel Xeon)."]}